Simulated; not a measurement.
{"formula": "ZrP2", "space_group": "Pnma", "property": "surface energy and work function", "of": {"face": "(0 0 1)", "terminations": ["P, with P at 0.69 Å beneath it as cut", "P, with Zr at 0.15 Å beneath it as cut"]}, "method": {"name": "r²SCAN on a slab", "program": "dft", "known_error": "In our r²SCAN tests, work functions were 0.2 eV too low on average and up to 0.7 (37 faces of 16 crystals), and five elements' mean surface energies within 21% of measurement; compounds' are untested."}, "notes": ["The surface stress is rough: in our test on one face of a metal, it went from 0.8 to 1.9 N/m with the mesh and the thickness.", "The slab's two sides differ, so its energy and stress are their means, and any pair of numbers is in the order of the terminations.", "The slab is bare and stoichiometric. A learned potential (PET-OMat) chose its cut and starting positions, from which r²SCAN relaxed it, with its middle held. A reconstruction may have been missed, and no other thickness was tried."], "values": {"mean_surface_energy_J_per_m2": 1.36, "work_function_eV": [5.57, 3.94], "mean_tensile_surface_stress_averaged_over_directions_N_per_m": 0.8, "outer_atoms_move_out_from_slab_middle_A": [{"P": 0.07}, {"P": 0.0}]}, "structure": {"cell": {"a": 6.516, "b": 3.526, "c": 8.794}, "sites": [["Zr", "4c", 0.2186, 0.25, 0.1623], ["P", "4c", 0.097, 0.25, 0.8545], ["P", "4c", 0.108, 0.25, 0.4606]], "relaxed_in": "r²SCAN", "starting_structure": "a measured one from the Crystallography Open Database", "slab": {"atoms": 24, "thickness_A": 17.6, "surface_cell": {"a": 3.53, "b": 6.52, "gamma": 90.0}}}, "ground_state": {"method": "r²SCAN", "program": "dft", "energy_above_hull_meV_per_atom": 0, "magnetic_order": "none"}, "notes_on_the_results": {"notes": ["The cut breaks 26.1 Zr–P (2.72 to 2.82 Å) bonds per nm², besides 8.7 P–P (2.77 Å) contacts, for the two new faces together."]}, "run_times": {"this_property": ["The learned potential PET-OMat, first guess at the structure, which DFT may not use (12 atoms): 9 s on 4 vCPUs (AMD EPYC).", "The learned potential PET-OMat, screening and relaxations of candidate slabs, 3 runs (at most 112 atoms): from 41 s (1 face) to 3.9 min (14 faces) on 16 vCPUs (Intel Xeon), summing to 5.5 min.", "r²SCAN relaxation in a fixed cell, 3 runs (cell with vacuum): from 39 s (24 atoms, 55 k-points, 7 steps) to 68 s (60 atoms, 20 k-points, 6 steps) on 16 vCPUs (AMD EPYC), summing to 2.6 min.", "r²SCAN single point, 6 runs: from 13 s (12 atoms, 1,120 k-points) to 60 s (60 atoms, 42 k-points, cell with vacuum) on 16 vCPUs (AMD EPYC), summing to 2.9 min.", "Together these used 3.0 vCPU-hours.", "These runs were for 3 cuts of its faces together."]}}